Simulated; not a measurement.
{"material": "amorphous In₃₉Ga₃₂Sn₂₉ oxide", "family": "amorphous oxide semiconductors", "design": {"base": "In", "second": "Sn", "second_percent": 29, "third": "Ga", "third_percent": 32, "fourth": null, "fourth_percent": 0}, "nominal_atomic_percent": {"Ga": 12.1, "In": 14.74, "O": 62.19, "Sn": 10.96}, "method": "One cell of this glass, which learned potentials quenched from the melt and DFT then relaxed. One cell's values scatter about the glass's. Springs kept the hot anions from pairing. So fast a quench leaves more disorder than a real glass has, and the composition may really crystallise or unmix. VASP then calculated the cells in r²SCAN+rVV10 at one k-point, without spin. A cell counts as relaxed if no force is over 0.15 eV/Å. A learned potential proposes how the ions follow a strain or a field, and directions in which it slides are pinned. That can leave one cell's modulus a fifth too high. The moduli are Voigt's averages, an upper bound. Neighbours are counted within 1.32 times the cation's usual distance to its three nearest anions, and their means are over the cations. The mean bond length averages each kind of bond's median. The formation energy is from the elements' crystals and molecules, whose runs had their own cutoff and k-meshes, with no correction. The electrons' responses are plain r²SCAN's. ε∞ is from our DFT code, by perturbation theory on a 3×3×3 mesh, with the cells as VASP had relaxed them. The ions' part of κ is VASP's, with Born charges from a finite field at one k-point. The spectrum is VASP's, of independent electrons on a 3×3×3 mesh, with the empty bands raised by HSE06's shift. Tauc's line is fitted where α is 30,000 to 200,000 per cm, and no gap is given where it ends well below the cells' lowest transitions. The index is at 633 nm, from our DFT code's ε∞, with that spectrum's dispersion.", "check_against_measurements": {"summary": "Against measurements on dense films and bulk glasses of oxides and oxynitrides, this method's mean error, and its root-mean-square error in a change, were: density 1% low and 5% (45 cases); Young's modulus 18% low and 21% (29 cases); index 1% high and 3% (34 cases); dielectric constant κ 3% low and 37% (76 cases); Tauc gap 13% low and 23% (31 cases, and 1 with no value). Over amorphous materials of all sorts, they were 1% high and 2% for 50 bond lengths, and 1% high and 13% for 53 coordination numbers. No formation energy or thermal conductivity was compared. Those cases had ε∞ from VASP's finite field at one k-point, so the index and κ with our DFT code's ε∞ haven't been compared with measurements.", "properties": {"density": {"bar": "met", "least_change_taken_as_resolved": "12%"}, "Young's modulus": {"bar": "missed, with an error in a change of 21% (23% among films), against a bar of 11% and 64% for predicting no change", "least_change_taken_as_resolved": "26%"}, "refractive index": {"bar": "missed, with an error in a change of 4.1% among films, against a bar of 3.5% and 19% for predicting no change", "least_change_taken_as_resolved": "7%"}, "dielectric constant κ": {"bar": "missed, with an error in a change of 37% (45% among films), against a bar of 15% and 90% for predicting no change", "least_change_taken_as_resolved": "57%"}, "mean bond length": {"bar": "missed, with an error in a change of 2.7% among films, against a bar of 2% and 22% for predicting no change", "least_change_taken_as_resolved": "4%"}, "mean coordination number": {"bar": "missed, with an error in a change of 13% (15% among films), against a bar of 10% and 69% for predicting no change", "least_change_taken_as_resolved": "17%"}}}, "atoms_in_the_cell": {"Ga": 12, "In": 14, "O": 61, "Sn": 11}, "density_g_per_cm3": 6.464, "youngs_modulus_gpa": 139.963, "mean_coordination": 5.622, "mean_bond_length_angstrom": 2.074, "formation_energy_ev_per_atom": -1.863, "static_dielectric_constant": 15.022, "refractive_index": 2.1, "bulk_modulus_gpa": 135.462, "shear_modulus_gpa": 52.705, "electronic_dielectric_constant": 4.212, "hse06_gap_between_levels_at_gamma_ev": 2.67, "failures": [], "structure_from_the_learned_potential": {"cubic_cell_side_angstrom": 10.678, "positions_angstrom": {"Ga": [[9.265, 6.96, 1.225], [2.274, 0.675, 3.285], [2.899, 8.686, 4.958], [5.951, 5.156, 7.266], [8.731, 2.08, 3.325], [2.483, 2.212, 0.427], [4.068, 9.861, 10.544], [10.178, 1.114, 0.866], [2.306, 5.106, 2.871], [0.871, 8.141, 6.906], [6.848, 7.707, 0.027], [6.096, 7.025, 4.4]], "In": [[1.63, 7.412, 9.843], [10.563, 0.007, 5.575], [10.206, 2.3, 8.533], [0.81, 3.07, 5.521], [2.493, 0.144, 7.873], [5.242, 1.358, 2.41], [9.938, 5.6, 8.548], [4.92, 2.022, 9.237], [10.474, 6.481, 4.169], [4.422, 5.23, 9.93], [9.647, 9.297, 9.21], [8.228, 9.499, 2.903], [2.498, 5.507, 6.458], [8.364, 4.008, 6.134]], "O": [[1.253, 4.933, 4.414], [0.537, 5.594, 10.214], [5.675, 4.061, 8.768], [3.694, 3.305, 10.313], [4.004, 0.666, 4.422], [9.428, 0.688, 9.805], [7.696, 9.235, 10.003], [9.992, 5.562, 2.169], [6.31, 6.777, 6.303], [6.894, 5.625, 3.681], [4.198, 6.053, 7.582], [8.486, 0.37, 1.503], [1.796, 9.705, 6.19], [9.363, 3.793, 9.901], [5.937, 6.898, 9.249], [1.271, 6.55, 7.85], [1.066, 1.36, 4.409], [3.069, 0.722, 9.843], [9.358, 7.549, 8.055], [3.178, 6.468, 0.132], [6.885, 2.482, 10.501], [10.017, 8.18, 2.935], [3.196, 1.308, 1.866], [6.31, 0.959, 5.627], [4.385, 8.982, 6.079], [6.831, 9.14, 7.136], [2.635, 8.91, 0.762], [7.256, 8.527, 4.631], [10.566, 4.052, 7.213], [6.052, 3.822, 5.976], [7.842, 5.028, 7.953], [8.422, 2.237, 7.362], [1.937, 7.223, 5.433], [4.12, 5.563, 2.679], [8.285, 6.22, 10.431], [1.911, 6.983, 2.504], [1.802, 3.821, 1.702], [9.765, 2.631, 1.859], [0.795, 1.365, 7.163], [9.458, 3.154, 4.656], [2.254, 9.49, 3.446], [9.185, 10.158, 7.16], [7.703, 7.821, 1.718], [0.733, 2.321, 10.494], [10.529, 8.181, 0.324], [4.599, 8.009, 3.756], [4.091, 1.494, 7.32], [6.997, 2.633, 2.775], [5.374, 0.461, 0.458], [1.006, 9.108, 8.613], [8.965, 0.386, 4.19], [10.204, 8.411, 5.588], [0.693, 0.13, 1.834], [2.905, 3.563, 5.976], [6.358, 0.581, 8.739], [5.19, 8.43, 0.736], [6.228, 10.33, 3.0], [6.032, 4.965, 0.748], [3.895, 9.134, 8.79], [8.975, 6.071, 5.574], [4.571, 3.083, 3.593]], "Sn": [[0.009, 4.144, 0.848], [5.193, 8.025, 7.752], [0.974, 8.848, 1.972], [7.491, 0.508, 7.156], [8.338, 7.885, 6.361], [4.581, 2.412, 5.584], [5.859, 4.35, 2.674], [7.415, 4.346, 9.966], [5.573, 9.958, 4.793], [7.343, 0.507, 10.529], [3.837, 7.448, 1.825]]}}, "structure_relaxed_by_dft": {"cubic_cell_side_angstrom": 10.668, "positions_angstrom": {"Ga": [[9.258, 6.957, 1.223], [2.268, 0.676, 3.265], [2.912, 8.671, 4.952], [5.937, 5.138, 7.254], [8.721, 2.069, 3.328], [2.48, 2.212, 0.413], [4.052, 9.852, 10.532], [10.169, 1.117, 0.86], [2.305, 5.1, 2.883], [0.888, 8.129, 6.897], [6.84, 7.696, 0.038], [6.101, 7.02, 4.389]], "In": [[1.637, 7.419, 9.842], [10.572, 0.001, 5.559], [10.212, 2.307, 8.52], [0.804, 3.066, 5.51], [2.488, 0.143, 7.855], [5.251, 1.365, 2.378], [9.926, 5.597, 8.551], [4.915, 2.011, 9.222], [10.437, 6.455, 4.16], [4.413, 5.233, 9.897], [9.641, 9.294, 9.2], [8.219, 9.488, 2.902], [2.474, 5.474, 6.497], [8.341, 4.01, 6.121]], "O": [[1.235, 4.929, 4.418], [0.518, 5.618, 10.241], [5.681, 4.036, 8.761], [3.672, 3.316, 10.265], [3.989, 0.662, 4.413], [9.413, 0.696, 9.789], [7.696, 9.23, 10.016], [9.961, 5.544, 2.182], [6.288, 6.77, 6.295], [6.906, 5.603, 3.692], [4.183, 6.037, 7.594], [8.478, 0.375, 1.514], [1.802, 9.704, 6.167], [9.353, 3.791, 9.896], [5.927, 6.892, 9.245], [1.265, 6.538, 7.87], [1.053, 1.367, 4.385], [3.053, 0.722, 9.824], [9.341, 7.54, 8.063], [3.172, 6.453, 0.142], [6.889, 2.486, 10.528], [10.007, 8.175, 2.939], [3.208, 1.3, 1.844], [6.305, 0.953, 5.605], [4.397, 8.988, 6.083], [6.852, 9.122, 7.166], [2.62, 8.898, 0.755], [7.255, 8.529, 4.636], [10.584, 4.061, 7.212], [6.046, 3.801, 5.96], [7.83, 5.031, 7.945], [8.42, 2.246, 7.346], [1.98, 7.197, 5.458], [4.124, 5.573, 2.699], [8.265, 6.213, 10.427], [1.9, 6.977, 2.507], [1.81, 3.813, 1.699], [9.763, 2.634, 1.867], [0.799, 1.367, 7.145], [9.452, 3.156, 4.655], [2.247, 9.476, 3.439], [9.202, 10.157, 7.155], [7.68, 7.801, 1.742], [0.728, 2.326, 10.472], [10.511, 8.189, 0.325], [4.598, 8.017, 3.752], [4.09, 1.483, 7.308], [6.993, 2.64, 2.782], [5.372, 0.462, 0.429], [1.012, 9.111, 8.605], [8.954, 0.378, 4.203], [10.2, 8.387, 5.582], [0.708, 0.135, 1.82], [2.906, 3.553, 5.955], [6.385, 0.606, 8.715], [5.178, 8.426, 0.741], [6.218, 10.319, 2.971], [6.017, 4.961, 0.75], [3.879, 9.108, 8.777], [8.952, 6.062, 5.576], [4.555, 3.082, 3.58]], "Sn": [[0.009, 4.145, 0.856], [5.194, 8.019, 7.741], [0.966, 8.841, 1.972], [7.503, 0.508, 7.124], [8.333, 7.873, 6.364], [4.571, 2.4, 5.568], [5.85, 4.351, 2.674], [7.404, 4.342, 9.956], [5.559, 9.953, 4.762], [7.347, 0.514, 10.516], [3.826, 7.443, 1.824]]}}, "run_times": ["r²SCAN response to a field in our DFT code, 4 runs (98 to 103 atoms): 26 to 33 s each on one H100."]}